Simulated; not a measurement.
{"formula": "MgGa2SiN4", "space_group": "I-42m", "property": "Seebeck coefficient against doping and temperature", "of": {"carriers": "electrons"}, "method": {"name": "Boltzmann equation at a constant relaxation time, on r²SCAN's bands with spin–orbit coupling", "program": "The DFT code and BoltzTraP2 26.3.1"}, "notes": ["BoltzTraP2 interpolated the bands from 212 k-points that symmetry leaves distinct, and misses further points near the edges by about 1 meV.", "Each mass is that of one parabolic band with as many electrons and the same conductivity or Seebeck coefficient.", "The values without an axis are for grains of all orientations side by side.", "While one sign of carrier conducts, the coefficient depends on how the relaxation time changes with energy, and not on its length. The second set of values has scattering in proportion to the density of states, which in doped crystals missed measurements by more, nearly always falling short, and sometimes had the wrong sign.", "The highest power factor is sought among the dopings of 10¹⁷ to 10²¹ per cm³ that give the coefficient the carriers' own sign, and leave the Fermi level within 0.5 eV of the gap.", "Doping only moves the Fermi level in the static crystal's bands, which is crude at 10²¹ per cm³. Phonon drag and polarons are left out, and whether the crystal can be so doped or so heated isn't calculated.", "The remaining notes are on the crystal's structure and ground state.", "The gap in r²SCAN is typically 20 to 30% too narrow, by our tests."], "caution": "Some of these results are doubtful; see the notes after them.", "structure": {"cell": {"a": 4.538, "c": 8.505}, "sites": [["Mg", "2a", 0, 0, 0], ["Ga", "4d", 0, 0.5, 0.25], ["Si", "2b", 0, 0, 0.5], ["N", "8i", 0.2211, 0.2211, 0.3793]], "relaxed_in": "r²SCAN", "starting_structure": "a calculated one from the Alexandria database"}, "values": {"net_doping_per_cm3": [1e+18, 1e+19, 1e+20, 1e+21], "seebeck_coefficient_microvolt_per_K": {"300 K": [-329, -148, -41, null], "600 K": [-420, -228, -79, null], "900 K": [-475, -281, -115, null]}, "seebeck_coefficient_with_scattering_by_density_of_states_microvolt_per_K": {"300 K": [-280, -109, -21, null], "600 K": [-368, -180, -45, null], "900 K": [-420, -227, -68, null]}, "seebeck_coefficient_by_axis_microvolt_per_K": {"a": {"300 K": [-329, -148, -41, null], "600 K": [-420, -228, -79, null], "900 K": [-475, -280, -114, null]}, "c": {"300 K": [-329, -149, -41, null], "600 K": [-420, -229, -80, null], "900 K": [-476, -281, -116, null]}}, "conductivity_over_relaxation_time_1e18_per_ohm_m_s": {"300 K": [0.099, 0.97, 8.6, null], "600 K": [0.094, 0.93, 8.4, null], "900 K": [0.09, 0.89, 8.2, null]}, "conductivity_over_relaxation_time_by_axis_1e18_per_ohm_m_s": {"a": {"300 K": [0.1, 1.0, 9.0, null], "600 K": [0.099, 0.97, 8.8, null], "900 K": [0.094, 0.93, 8.5, null]}, "c": {"300 K": [0.089, 0.88, 7.8, null], "600 K": [0.085, 0.84, 7.6, null], "900 K": [0.082, 0.81, 7.5, null]}}, "fermi_level_above_the_conduction_band_bottom_eV": {"300 K": [-0.03, 0.05, 0.26, null], "600 K": [-0.12, 0.01, 0.25, null], "900 K": [-0.23, -0.04, 0.23, null]}, "conductivity_mass_in_electron_masses": {"300 K": [0.29, 0.29, 0.33, null], "600 K": [0.3, 0.3, 0.34, null], "900 K": [0.31, 0.32, 0.34, null]}, "seebeck_mass_in_electron_masses": {"300 K": [0.28, 0.28, 0.29, null], "600 K": [0.28, 0.28, 0.3, null], "900 K": [0.29, 0.29, 0.31, null]}, "highest_power_factor_over_relaxation_time_1e10_W_per_m_K2_s": {"300 K": 2.2, "600 K": 5.9, "900 K": 11}, "doping_at_that_power_factor_per_cm3": {"300 K": 1e+19, "600 K": 4e+19, "900 K": 8e+19}, "seebeck_coefficient_at_that_power_factor_microvolt_per_K": {"300 K": -131, "600 K": -134, "900 K": -130}, "gap_of_these_bands_eV": 3.32}, "ground_state": {"method": "r²SCAN", "program": "dft", "energy_above_hull_meV_per_atom": 29, "magnetic_order": "none"}, "notes_on_the_results": {"notes": ["The bands have a gap of 3.32 eV, against a gap of 3.32 eV without spin–orbit coupling.", "Within 0.3 eV of their bottom, the conduction bands have minima at Γ (one valley).", "A null Seebeck coefficient at one doping is where the Fermi level would lie over 0.5 eV beyond the gap, which wasn't calculated."], "on_the_method": {"known_error": "In our only tests with gaps over 1 eV in r²SCAN, on three oxides and TiCoSb, whose gaps reach 2.2 eV, it fell short of all 14 measured coefficients, typically by a third."}}, "run_times": {"this_property": ["r²SCAN+SOC single point with band energies, 2 runs (8 atoms, 5×5×5 k-mesh): 11 s (bands at 50 k-points) and 16 s (bands at 179 k-points) on 16 vCPUs (AMD EPYC).", "r²SCAN+SOC single point with band energies (8 atoms, 5×5×5 k-mesh, bands at 23 k-points): 18 s on 4 vCPUs (AMD EPYC).", "BoltzTraP2, band interpolation and Boltzmann transport (8 atoms, 12 bands, 212 irreducible k-points): 11 s on 4 vCPUs (Intel Xeon).", "BoltzTraP2, band interpolation and search for valleys (8 atoms, 12 bands, 212 irreducible k-points): 4 s on 4 vCPUs (Intel Xeon).", "Together these used 9.4 vCPU-minutes."]}}